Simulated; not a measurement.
{"formula": "Ca2MgAu7", "space_group": "P-4m2", "property": "optical response and colour of a metal", "method": {"name": "r²SCAN", "program": "dft", "known_error": "In our tests on 21 metals, its reflectance near 633 nm missed the measured one by 4 percentage points in the median, but by 19 to 28 in copper, TiN and AuAl₂, and in an earlier test by 38 in VN."}, "notes": ["The spectrum is that of independent particles, without local fields or spin–orbit coupling. The free electrons' damping isn't calculated, but taken as 0.1 eV. The transitions between bands are smeared by 0.1 eV, and their lifetimes, which would smooth peaks and dips, are left out.", "A reflectance is a flat surface's at normal incidence, and the colour is that of its mirror reflection in daylight. They and ε are means over polarisations. The film is free-standing and has that mean ε, and the sunlight is AM1.5G. The sphere is far smaller than the wavelength, and a value for a range is a mean over photon energy.", "r²SCAN puts the filled d bands of Au too high, so any transitions from them begin too low, in a true metal by some tenths of an eV.", "The lowest plasmon is taken as the first energy at which ε₁ rises through zero with an ε₂ under 2, or under 5 if that zero is sharp. The strongest peak of energy loss can lie far higher. Over 8 eV ε₁ often grazes zero, so the plasmon can be many eV wide, and another zero could have counted. Its energy hasn't been tested against measurement."], "structure": {"cell": {"a": 3.972, "c": 13.448}, "sites": [["Ca", "2g", 0, 0.5, 0.2568], ["Mg", "1a", 0, 0, 0], ["Au", "1b", 0.5, 0.5, 0], ["Au", "1c", 0.5, 0.5, 0.5], ["Au", "1d", 0, 0, 0.5], ["Au", "2g", 0, 0.5, 0.6512], ["Au", "2g", 0, 0.5, 0.8516]], "relaxed_in": "r²SCAN", "starting_structure": "a calculated one from the Alexandria database"}, "values": {"unscreened_plasma_energy_of_free_electrons_eV": 4.85, "least_unscreened_plasma_energy_over_polarisations_eV": 4.66, "polarisation_of_plasmon_and_onset": "along c", "lowest_plasmon_eV": 8.49, "interband_onset_eV": null, "reflectance_percent": {"450 nm": 47, "550 nm": 57, "633 nm": 61, "650 nm": 61}, "permittivity_at_633_nm": {"ε1": -7.2, "ε2": 11}, "interband_ε2": {"0.5 eV": 98, "0.75 eV": 50, "1 eV": 29, "1.25 eV": 17, "1.5 eV": 15, "2 eV": 11, "3 eV": 7.1, "5 eV": 5.2}, "plasmonic_quality_−ε1/ε2_at_633_nm": 0.64, "colour_CIELAB": {"L*": 80, "a*": 1, "b*": 10, "C*": 10}, "sunlight_absorbed_by_an_opaque_piece_percent": 35, "daylight_through_a_10_nm_film_percent": 42, "width_of_hyperbolic_range_eV": 0.0, "absorption_of_a_small_sphere_in_water_um2_per_um3": {"400 to 700 nm": 29, "700 to 1350 nm": 6.2}, "mean_interband_ε2_from_800_to_2500_nm": 36}, "ground_state": {"method": "r²SCAN", "program": "dft", "energy_above_hull_meV_per_atom": 66, "magnetic_order": "none"}, "notes_on_the_results": {"notes": ["The free electrons' plasma energy is 4.85 eV (4.7 across c and 5.2 along c). The plasmon is given for light polarised along c, where the crystal conducts best. That polarisation's ε₁ first rises through zero at 3.48 eV, but with an ε₂ of 6.1 that is too damped to count as a plasmon. The lowest zero that is sharp, or has little loss, is the plasmon at 8.49 eV.", "For light polarised along c, the ε₂ of the transitions between bands is already over 1 at 0.3 eV, the lowest energy that is looked at, so no onset is given. A clear window, in which it stays under 1 just above the plasmon, is looked for only where the plasmon lies under 5 eV.", "At 633 nm, by axis, ε is −3.8 + 12i across c and −14 + 9.3i along c. Depending on the polarisation, it reflects 53% across c and 77% along c, a contrast of 24 points.", "The absorption of a small sphere of it in water has no strong, clear peak between 0.5 and 5 eV, but rises to 80 μm² per μm³ by 5 eV. The sphere's plasmon needs ε₁ near −3.5 and a small ε₂.", "From 3.79 eV to 4.05 eV, ε₁ is negative for one polarisation and positive for another, and that is the widest of several such stretches. But to count as hyperbolic it has to be larger in size than ε₂ in both, and no such range is 0.05 eV wide. Within that stretch it comes nearest at 3.92 eV, where ε is 0.42 + 6.8i across c and −1.4 + 6.5i along c."]}, "run_times": {"this_property": ["r²SCAN single point with independent-particle optics (10 atoms, 288 k-points, 155 bands, k·p interpolation between the k-points): 2.2 min on 4 vCPUs (AMD EPYC)."]}}